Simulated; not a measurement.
{"formula": "BaTiO3", "space_group": "P2_1/m", "property": "large polarons", "method": {"name": "r²SCAN, by Fröhlich's model and Feynman's solution of it, from the band masses, the Born charges and the vibrations at Γ", "program": "dft", "known_error": "In our tests on six simple semiconductors and halides, the electrons' coupling lay within 20% of the value that follows from measurements in five (listed by Devreese, arXiv:cond-mat/0004497) and was half of it in CuCl (whose measured phonon we took from memory), and holes, edges of d or f bands and compounds of Pb, Bi or Po weren't tested."}, "notes": ["Masses are in electron masses, at the polar phonons' energy from each band edge, and α is the Fröhlich coupling. The model leaves out short-range forces, which can trap a carrier whatever its α.", "Here k is in the reciprocal vectors of the cell that is given.", "The remaining notes are on the crystal's structure and ground state.", "The crystal lies 74 meV per atom above another structure of this formula, a measured one (COD 9016624) in space group R3m.", "In a wide-gap oxide of Ti, V, Nb, Ta, Mo or W, the gap in r²SCAN is typically 0 to 15% below the measured edge of absorption, by our tests."], "structure": {"cell": {"a": 5.666, "b": 5.338, "c": 6.727, "beta": 109.06}, "sites": [["Ba", "2e", 0.0494, 0.25, 0.252], ["Ti", "2e", 0.4199, 0.25, 0.9082], ["O", "2e", 0.183, 0.25, 0.6616], ["O", "4f", 0.3151, 0.5022, 0.0636]], "relaxed_in": "r²SCAN", "starting_structure": "a calculated one from the Alexandria database"}, "values": {"electron_frohlich_coupling": null, "electron_polaron_binding_meV": null, "electron_polaron_mass_m_e": null, "hole_frohlich_coupling": 6.67, "hole_polaron_binding_meV": null, "hole_polaron_mass_m_e": null, "mean_longitudinal_polar_phonon_meV": 43}, "ground_state": {"method": "r²SCAN", "program": "dft", "energy_above_hull_meV_per_atom": 74, "magnetic_order": "none"}, "notes_on_the_results": {"notes": ["ε∞ is 3.22 and ε₀ is 13.4, and 1/ε∞ − 1/ε₀, as a mean over directions, is 0.224. The longitudinal polar modes that screen most lie between 8 and 102 meV. One mean stands for them only roughly.", "Electrons, at the zone-boundary point k = (0.5, 0, 0): the conductivity mass is 3.0, and α uses ⟨√m⟩² = 3.2. Summed over the polar modes, α is 7.67, and with a mean phonon of 43 meV the length √(ħ/2mω) is 5.2 Å. The polaron is bound by 394 meV, and its mass is 120. With the band's anisotropy, the coupling adds to the polaron's mass, to first order, as α = 9.86 would in a round band. By direction and band, the masses run from about 1.4 to 10 or more, so one mass stands for them only roughly. The polaron's binding and mass are unsure, since so strongly coupled a carrier may well trap itself and hop, which a large polaron's model doesn't describe. None of these numbers for the electrons counts as a value, since in r²SCAN another valley at Γ, or a flat stretch of the band, lies within 0.05 eV of their edge, and the model leaves that out.", "Holes, at a point near k = (0.49, 0, −0.24): the conductivity mass is 2.0, and α uses ⟨√m⟩² = 2.5. Summed over the polar modes, α is 6.67, and with a mean phonon of 43 meV the length √(ħ/2mω) is 6.0 Å. The polaron is bound by 329 meV, and its mass is 55. With the band's anisotropy, the coupling adds to the polaron's mass, to first order, as α = 9.70 would in a round band. By direction and band, the masses run from about 0.95 to 27 or more, so one mass stands for them only roughly. The polaron's binding and mass count as no value, since so strongly coupled a carrier may well trap itself and hop, which a large polaron's model doesn't describe. At the zone-boundary point k = (0.5, 0, 0) the valence bands are within 0.02 eV of this edge, which a parabola with that conductivity mass wouldn't be, so the holes' values are rough.", "Each band within 0.12 eV of an edge is calculated out to 0.4 Å⁻¹ from it, and interpolated smoothly between the calculated directions. The conductivity mass is from the carriers' mean squared speed in those bands, by Boltzmann's weights. Their kT is set to two fifths of the phonons' energy, so that a parabolic band's current would be carried at that energy.", "For the coupling and the range of masses, a band is taken as a parabola in each direction, which understates α and the polaron's mass where it flattens further out. Where it doesn't reach the phonons' energy, the parabola is fitted where it comes nearest to that, and is rough. In the coupling, a split-off band counts by its Boltzmann factor at 300 K, or is left out if it's over 0.04 eV away and flat in some direction. A polaron's mass is the conductivity mass times the factor that Feynman's whole solution gives for the ellipsoid that best fits its band."]}, "run_times": {"this_property": ["r²SCAN DFPT Γ-point phonons, permittivity and Born charges with their ground state (10 atoms, 60 k-points, further k-points of its own for the field's response): 14 s on 16 vCPUs (AMD EPYC).", "r²SCAN single point with band energies, 2 runs (10 atoms, 60 k-points): 5 s (bands at 105 k-points) and 10 s (bands at 196 k-points) on 16 vCPUs.", "r²SCAN single point with band energies, 2 runs (10 atoms, 60 k-points): 9 s (bands at 5 k-points) and 11 s (bands at 15 k-points) on 4 vCPUs (Intel Xeon).", "Together these used 9.1 vCPU-minutes."]}}